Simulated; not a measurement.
{"formula": "Fr2AsOF5", "space_group": "I4mm", "property": "band gap under pressure", "method": {"name": "r²SCAN, from cells of slightly less and more volume with the shape and atoms relaxed, at 0 K", "program": "dft", "known_error": "In our tests of r²SCAN on nine mostly stiff crystals without moments, the gap's dE/d ln V was on average 1.0 eV from the measured one and its dE/dP 7 meV per GPa, though a soft crystal's error per GPa can be many times that."}, "notes": ["The slopes leave out spin–orbit coupling, which can change them.", "The remaining notes are on the crystal's structure and ground state.", "Nearly all the compounds of Fr from which the hull is built are copies of like elements' compounds, so a missing competing phase is likelier than usual.", "The gap of a halide in r²SCAN is typically 25 to 35% too narrow, by our tests."], "caution": "Some of these results are doubtful; see the notes after them.", "structure": {"cell": {"a": 6.388, "c": 9.645}, "sites": [["Fr", "4b", 0, 0.5, 0], ["As", "2a", 0, 0, 0.2357], ["O", "2a", 0, 0, 0.0638], ["F", "2a", 0, 0, 0.4241], ["F", "8c", 0.1987, 0.1987, 0.2577]], "relaxed_in": "r²SCAN", "starting_structure": "a guess, made by putting other elements into another crystal's structure, with its cell estimated from like compounds, by learned potentials and a fit to DFT's volumes"}, "values": {"gap_slope_with_pressure_meV_per_GPa": 5.6, "gap_slope_with_log_volume_eV": -0.1, "least_direct_gap_slope_with_log_volume_eV": -0.43, "hydrostatic_bulk_modulus_GPa": 17.7}, "ground_state": {"method": "r²SCAN", "program": "dft", "energy_above_hull_meV_per_atom": 0, "band_gap_eV": 4.0, "band_gap_with_spin_orbit_eV": 3.95, "magnetic_order": "none"}, "notes_on_the_results": {"notes": ["With 2% less and more volume (steps of 0.02 in ln V), and the shape and atoms relaxed, the pressure changes by +0.37 and −0.33 GPa, which is a bulk modulus of 17.7 GPa. Each 1% of volume changes a by 0.34% and c by 0.32%.", "The r²SCAN gap changes by +1 meV when squeezed and by −3 meV when stretched, so dE/d ln V is −0.10 eV and dE/dP is 5.6 meV per GPa. The two sides differ, so that slope is rough.", "The least direct gap changes by +8 meV when squeezed and by −9 meV when stretched, so its dE/d ln V is −0.43 eV and its dE/dP is 24.0 meV per GPa.", "A slope of under 1 eV in the volume is within the method's error, so even its sign is unsure."]}, "run_times": {"this_property": ["r²SCAN relaxation in a fixed cell, 5 runs (9 atoms, 200 k-points): from 15 s (1 step) to 51 s (7 steps) on 4 vCPUs (AMD EPYC), summing to 2.5 min.", "r²SCAN single point with band energies, 3 runs (9 atoms, 75 k-points, bands at 37 k-points): 11 s each on 4 vCPUs (AMD EPYC), summing to 33 s.", "Together these used 12 vCPU-minutes."]}}